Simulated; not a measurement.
{"formula": "Sc3HfTi2N6", "space_group": "C2/m", "property": "optical response and colour of a metal", "method": {"name": "r²SCAN", "program": "dft", "known_error": "In our tests on 21 metals, its reflectance near 633 nm missed the measured one by 4 percentage points in the median, but by 19 to 28 in copper, TiN and AuAl₂, and in an earlier test by 38 in VN."}, "notes": ["The spectrum is that of independent particles, without local fields or spin–orbit coupling. The free electrons' damping isn't calculated, but taken as 0.1 eV. The transitions between bands are smeared by 0.1 eV, and their lifetimes, which would smooth peaks and dips, are left out.", "A reflectance is a flat surface's at normal incidence, and the colour is that of its mirror reflection in daylight. They and ε are means over polarisations. The film is free-standing and has that mean ε, and the sunlight is AM1.5G. The sphere is far smaller than the wavelength, and a value for a range is a mean over photon energy. The dip is the lowest clear local minimum from 390 to 750 nm, and its place is only rough.", "The lowest plasmon is taken as the first energy at which ε₁ rises through zero with an ε₂ under 2, or under 5 if that zero is sharp. The strongest peak of energy loss can lie far higher."], "structure": {"cell": {"a": 5.391, "b": 9.332, "c": 5.421, "beta": 109.35}, "sites": [["Sc", "2a", 0, 0, 0], ["Sc", "4g", 0, 0.3321, 0], ["Hf", "2d", 0, 0.5, 0.5], ["Ti", "4h", 0, 0.1659, 0.5], ["N", "4i", 0.2421, 0, 0.7396], ["N", "8j", 0.249, 0.3313, 0.7405]], "relaxed_in": "r²SCAN", "starting_structure": "a calculated one from the Alexandria database"}, "values": {"unscreened_plasma_energy_of_free_electrons_eV": 5.56, "least_unscreened_plasma_energy_over_polarisations_eV": 5.5, "polarisation_of_plasmon_and_onset": "none, as they are those of the mean ε", "lowest_plasmon_eV": 2.07, "interband_onset_eV": null, "width_of_clear_window_above_plasmon_eV": 0.0, "reflectance_percent": {"450 nm": 17, "550 nm": 14, "633 nm": 44, "650 nm": 53}, "permittivity_at_633_nm": {"ε1": -1.4, "ε2": 2.0}, "dip_in_reflectance": {"wavelength_nm": 570, "reflectance_percent": 12}, "interband_ε2": {"0.5 eV": 20, "0.75 eV": 5.1, "1 eV": 5.5, "1.25 eV": 4.0, "1.5 eV": 2.7, "2 eV": 1.6, "3 eV": 3.0, "5 eV": 5.9}, "plasmonic_quality_−ε1/ε2_at_633_nm": 0.71, "colour_CIELAB": {"L*": 50, "a*": 21, "b*": 1, "C*": 21}, "sunlight_absorbed_by_an_opaque_piece_percent": 43, "daylight_through_a_10_nm_film_percent": 76, "width_of_hyperbolic_range_eV": 0.0, "absorption_of_a_small_sphere_in_water_um2_per_um3": {"400 to 700 nm": 28, "700 to 1350 nm": 14}, "mean_interband_ε2_from_800_to_2500_nm": 5.8}, "ground_state": {"method": "r²SCAN", "program": "dft", "energy_above_hull_meV_per_atom": 28, "magnetic_order": "none"}, "notes_on_the_results": {"notes": ["The free electrons' plasma energy is 5.56 eV (5.6 perpendicular to the bc plane, 5.5 along b and 5.5 along c). With the transitions between bands, the lowest plasmon lies at 2.07 eV, where the mean ε₁ rises through zero and ε₂, with the free electrons' part, is 1.9.", "Up to 8 eV, the mean ε₂ of the transitions between bands has a local peak of 8.5 at 5.8 eV. It is already over 1 at 0.3 eV, the lowest energy that is looked at, so no onset is given. It is over 1 at the plasmon, so no clear window, in which it would stay under 1, opens there.", "At 633 nm, depending on the polarisation, the reflectance runs from 40 to 47%, a contrast of 7 points.", "Between 0.5 and 5 eV, a small sphere of it in water absorbs with its most prominent peak at 1.82 eV, where its cross-section for each volume is 101 μm² per μm³ and ε is −3.4 + 1.5i for the polarisation that absorbs most. The sphere's plasmon needs ε₁ near −3.5 and a small ε₂.", "From 2.06 eV to 2.12 eV, ε₁ is negative for one polarisation and positive for another. But to count as hyperbolic it has to be larger in size than ε₂ in both, and no such range is 0.05 eV wide. Within that stretch it comes nearest at 2.07 eV, where ε is −0.55 + 3.1i perpendicular to the ab plane and 0.24 + 1.3i along a."]}, "run_times": {"this_property": ["r²SCAN single point with independent-particle optics (12 atoms, 8×8×8 k-mesh, 132 bands, k·p interpolation between the k-points): 55 s on 16 vCPUs (AMD EPYC)."]}}